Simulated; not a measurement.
{"formula": "Rb2Ga2As2O", "space_group": "C2/m", "property": "effective masses", "method": {"name": "r²SCAN+rVV10 without spin–orbit coupling or phonons, as the bare bands' conductivity masses, averaged over each edge's carriers at 300 K", "program": "The DFT code and BoltzTraP2 26.3.1", "known_error": "In our tests against HSE06 with spin–orbit coupling, r²SCAN's mean masses were 8% off for the electrons of 12 semiconductors and 13% off for the holes of nine, which were mostly too light."}, "notes": ["A carrier's mass is the harmonic mean over directions.", "The distance to the next band is the least at one k-point, among the states within 0.1 eV of the edge.", "Coordinates of k are in the reciprocal axes of the conventional cell.", "The remaining notes are on the crystal's structure and ground state.", "The gap in r²SCAN+rVV10 is typically 20 to 30% too narrow, by our tests."], "structure": {"cell": {"a": 12.138, "b": 4.032, "c": 7.93, "beta": 120.6}, "sites": [["Rb", "4i", 0.4442, 0, 0.6814], ["Ga", "4i", 0.1701, 0, 0.058], ["As", "4i", 0.2025, 0, 0.764], ["O", "2a", 0, 0, 0]], "relaxed_in": "r²SCAN+rVV10", "starting_structure": "a calculated one from the Alexandria database"}, "values": {"electron_mass_mₑ": 0.3, "electron_masses_by_direction_mₑ": {"along b": 0.12, "at 2° from a": 0.7, "at 2° from the normal to the ab plane": 2.0}, "electron_density_of_states_mass_mₑ": 0.78, "effective_density_of_conduction_states_at_300_K_per_cm3": 1.7e+19, "conduction_bottom_at": "near k = (1.03, 0, −0.29)", "distance_to_the_next_conduction_band_eV": 1.25, "hole_mass_mₑ": 0.7, "hole_masses_by_direction_mₑ": {"along b": 0.26, "at 4° from c": 3.6, "at 4° from the normal to the bc plane": 4.1}, "hole_density_of_states_mass_mₑ": 2.7, "effective_density_of_valence_states_at_300_K_per_cm3": 1.1e+20, "valence_top_at": "Γ", "distance_to_the_next_valence_band_eV": 0.01}, "ground_state": {"method": "r²SCAN+rVV10", "program": "dft", "energy_above_hull_meV_per_atom": 2, "magnetic_order": "none"}, "notes_on_the_results": {"notes": ["The interpolation failed our checks on a uniform k-mesh of 320 points, so these masses are from one of 945, with any finer points near the band edges."]}, "run_times": {"this_property": ["r²SCAN+rVV10 single point with band energies, 3 runs (7 atoms, 60 k-points): from 10 s (bands at 94 k-points) to 12 s (bands at 2 k-points) on 4 vCPUs (Intel Xeon), summing to 33 s.", "r²SCAN+rVV10 single point with band energies, 9 runs (7 atoms, 60 k-points): from 8 s (bands at 320 k-points) to 20 s (bands at 766 k-points) on 16 vCPUs, summing to 2.1 min.", "BoltzTraP2, band interpolation and Boltzmann transport (7 atoms, 3 bands, 588 irreducible k-points): 8 s on 4 vCPUs (AMD EPYC).", "BoltzTraP2, band interpolation and Boltzmann transport (7 atoms, 3 bands, 1,720 irreducible k-points): 34 s on 32 vCPUs (Intel Xeon).", "Together these used 55 vCPU-minutes."]}}